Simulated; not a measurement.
{"formula": "PdS", "space_group": "P4_2/m", "property": "relaxed structure and ground state", "method": {"name": "r²SCAN+D3", "program": "dft", "in_general": "The crystal is relaxed with density functional theory in a plane-wave PAW code, using r²SCAN+D3, with spin. That is r²SCAN, a meta-GGA functional, with the D3(BJ) correction for dispersion forces. DFT starts from a learned potential's guess (PET-MAD or PET-OMat) where that lies near the starting structure, and from the starting structure too where the guess goes far. A few collinear magnetic orders are tried wherever a moment survives, and the relaxation keeps the starting symmetry unless such an order lowers it. All this is at 0 K, for perfectly ordered crystals, without zero-point energy, spin–orbit coupling or a Hubbard U. D3 adds an attraction between pairs of atoms, whose strength goes by their elements and their numbers of neighbours. It is used with Becke–Johnson damping and without its three-body term. D4 has one, but its pair terms differ too, since they depend on charges and have other fitted numbers. In the binding between layers, chains or molecules, that difference outweighed the triples in about half of 38 crystals that we compared. For some elements the pairs' strength can change abruptly with the number of neighbours, which put steps of up to 75 meV per atom in the energies of their measured crystals as we scaled the cells. Such steps turned up with Cr, Mn, Fe, Co, Ni, Ge, Mo, Tc, Ru, Pd, In, Sn, W, Re, Tl and Pb, though seldom with some of them."}, "notes": ["The dispersion term of r²SCAN+D3 can change abruptly with an atom's number of neighbours. As we scaled measured crystals' cells, this put steps of up to 2 meV per atom in the energies of some with Pd. We didn't check this crystal or its elements' references for such a step. One could make its cell and energy wrong."], "structure": {"cell": {"a": 6.438, "c": 6.604}, "sites": [["Pd", "2c", 0, 0.5, 0], ["Pd", "2e", 0, 0, 0.25], ["Pd", "4j", 0.4687, 0.2576, 0], ["S", "8k", 0.1935, 0.3075, 0.2291]], "relaxed_in": "r²SCAN+D3", "starting_structure": "a measured one from the Crystallography Open Database", "before_relaxation": {"space_group": "P4_2/m", "cell": {"a": 6.429, "c": 6.611}, "sites": [["Pd", "2c", 0, 0.5, 0], ["Pd", "2e", 0, 0, 0.25], ["Pd", "4j", 0.4678, 0.2571, 0], ["S", "8k", 0.1936, 0.3075, 0.229]]}}, "values": {"volume_Å3_per_atom": 17.11, "density_g_per_cm3": 6.72, "formation_energy_eV_per_atom": -0.471, "band_gap_eV": 0.18, "least_direct_gap_eV": 0.31, "magnetic_order": "none"}, "measured": ["Measured at an unlisted temperature: a = 6.429 Å and c = 6.611 Å (Brese et al., Acta Crystallographica C, 1985; COD 9013399). The relaxed volume is 0.2% larger. In the measured cell, the relaxed fractional coordinates put every atom within 0.01 Å of its measured place."], "notes_on_the_results": {"notes": ["Relaxed PdS: space group P4_2/m, 16 atoms in the primitive cell, 17.11 Å³ per atom, 6.72 g/cm³", "Neighbours: Pd1 has 8 S (4 at 2.32 and 4 at 3.32 Å) [PdS₄ square, angles 81 to 99°]. Pd2 has 4 S at 2.34 Å [PdS₄ square]. Pd3 has 4 S (2 at 2.33 and 2 at 2.35 Å) [PdS₄ square, angles 80 to 100°]. S has 5 Pd (4 at 2.32 to 2.35 and 1 at 3.32 Å). The shortest Pd–Pd distance is 3.15 Å.", "Formation energy: −0.471 eV per atom, from fcc Pd (space group Fm-3m, ferromagnetic in r²SCAN+D3, unlike the real metal; the moments lower it by about 10 meV per atom) and orthorhombic S₈ (space group Fddd).", "Magnetism: no moments survive from a start with parallel spins.", "Band gap (r²SCAN+D3): 0.18 eV, indirect, from Z to Γ. The least direct gap is 0.31 eV, at Γ."]}, "run_times": {"this_calculation": ["r²SCAN+D3 single point, 4 runs (16 atoms): from 5 s (48 k-points, light settings) to 12 s (128 k-points) on 4 vCPUs (AMD EPYC), summing to 35 s.", "r²SCAN+D3 relaxation (16 atoms, 96 k-points, 5 steps): 12 s on 16 vCPUs (Intel Xeon).", "r²SCAN+D3 single point with band energies (16 atoms, 96 k-points, bands at 87 k-points): 14 s on 16 vCPUs (AMD EPYC).", "r²SCAN+D3 single point with band energies (16 atoms, 96 k-points, bands at 19 k-points): 11 s on 4 vCPUs (AMD EPYC).", "s-dftd3, D3 dispersion energies at several volumes (16 atoms): 1 s on 4 vCPUs (Intel Xeon).", "Together these used 10 vCPU-minutes."]}}